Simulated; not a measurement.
{"formula": "Ba2LaReO6", "space_group": "Fm-3m", "property": "pair of antisites", "of": {"defect": "two of Ba, La and Re on each other's sites", "charge": 0}, "method": {"name": "r²SCAN supercell, relaxed in a fixed cell", "program": "dft", "known_error": "It wasn't checked against measurement; in our tests larger cells changed it by up to 0.52 eV, and may change it by more where the two atoms aren't neighbours or leave their sites."}, "notes": ["The values leave out spin–orbit coupling.", "The remaining notes are on the crystal's structure and ground state.", "A real form can lie above another if it is made at high pressure or temperature. DFT can also misrank two forms, as r²SCAN puts rutile above anatase, and hcp Co above bcc.", "Without a U, r²SCAN can turn an insulating oxide or halide with moments into a metal.", "The magnetic orders were compared without spin–orbit coupling, which is strong on Re, and can change which is lowest.", "r²SCAN can give a metal moments that are too large, or that the real one lacks, and can choose the wrong order."], "caution": "The crystal's structure or ground state is in some doubt; see the notes after the results.", "values": {"energy_to_exchange_two_nearby_atoms_eV": null}, "structure": {"cell": {"a": 8.617}, "sites": [["Ba", "8c", 0.25, 0.25, 0.25], ["La", "4a", 0, 0, 0], ["Re", "4b", 0.5, 0.5, 0.5], ["O", "24e", 0.2727, 0, 0]], "relaxed_in": "r²SCAN", "starting_structure": "a calculated one from the Materials Project"}, "ground_state": {"method": "r²SCAN", "program": "dft", "energy_above_hull_meV_per_atom": 41, "magnetic_order": "ferromagnetic", "kind_of_order_is_decided_in_this_method": false}, "notes_on_the_results": {"notes": ["Its energy isn't settled. The relaxation of one of its forms didn't finish, and that may lie lower than the rest. The crystal itself has a lower form, into which the defect lets it relax. With both atoms back on their own sites, the supercell of 60 atoms relaxes to 7 meV per atom under the crystal, or 0.43 eV in all. There O has moved furthest, by 0.35 Å, and to within 0.1 Å the space group is C2/m. In a metal, so small a gain may come from the sampling of k-points. In a supercell of 60 atoms that repeats every 10.6 Å, the calculation gave 1.63 eV for the exchange of Ba–La (3.73 Å). The swap is set against the supercell relaxed without it, which lies 0.43 eV under the undistorted crystal. A lone swap's energy in this crystal may be very different, so nothing here counts as a value. A learned potential (PET-OMat) finds the crystal itself ready to distort, as DFT does, so DFT started from the undistorted crystal. Other minima weren't looked for, and one may be lower.", "The remaining notes are on the crystal's structure and ground state.", "Another structure of this formula, one built by analogy with a form of Ba₂ErReO₆, in space group C2/m, lies 11 meV per atom below the crystal.", "The magnetic order is undecided, since the lowest states are too close to rank with confidence.", "The Re ions lie on a symmetry axis and, by a rough count from the net moment, may have their d level partly filled. Uniform strains that split it led to no clearly lower state, but no run started from a Jahn–Teller distortion that alternates from ion to ion. So r²SCAN could have missed a gap that needs such a distortion, or an order of the orbitals or charges."]}, "run_times": {"this_property": ["The learned potential PET-OMat, relaxations of a supercell with an antisite pair (60 atoms, 3 defect positions): 65 s on 16 vCPUs (AMD EPYC).", "r²SCAN relaxation in a fixed cell, 3 runs (60 atoms, 3×3×3 k-mesh, spin-polarised): from 6.8 min (9 steps) to 10 min (28 steps) on 16 vCPUs (Intel Xeon), summing to 25 min.", "r²SCAN single point (60 atoms, 3×3×3 k-mesh, spin-polarised): 2.3 min on 16 vCPUs (Intel Xeon).", "r²SCAN single point, 2 runs (10 atoms, spin-polarised): 23 s (162 k-points) and 1.9 min (1,080 k-points) on 4 vCPUs (Intel Xeon).", "r²SCAN single point, 2 runs (60 atoms, 180 k-points, spin-polarised): 6.4 to 6.5 min each on 32 vCPUs (Intel Xeon).", "r²SCAN relaxation in a fixed cell, unfinished (60 atoms, 3×3×3 k-mesh, spin-polarised): 5.0 h on 16 vCPUs (Intel Xeon).", "Together these used 95 vCPU-hours.", "Its runs, timed or not, include those on the perfect crystal."]}}